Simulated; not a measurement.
{"formula": "Pd8Cu2Ag", "space_group": "C2/m", "property": "Bader charges", "method": {"name": "r²SCAN, with Bader's analysis of the density", "program": "our DFT code", "known_error": "In our tests on over 100 crystals, our DFT code's and VASP's mean charges of an element differed by 0.01 e in the median, and by about 0.3 e at most, in perchlorates, where our DFT code's match a calculation with all the electrons."}, "notes": ["A Bader charge is not an oxidation state: in a salt it's usually smaller, and in an alloy it also counts how the atoms share the space.", "Our own script averages the atoms' charges, and gives any maximum of the density on a bond between two like atoms of a non-metal or metalloid to those atoms.", "Electrons between the atoms, as in an electride, count as an atom's unless the density has a maximum there."], "caution": "The crystal's structure or ground state is in some doubt; see the notes after the results.", "values": {"mean_charges_e": {"Pd": -0.09, "Cu": 0.28, "Ag": 0.14}, "mean_basin_volumes_Å3": {"Pd": 15.4, "Cu": 11.2, "Ag": 14.8}}, "structure": {"cell": {"a": 13.965, "b": 3.843, "c": 6.219, "beta": 106.42}, "sites": [["Pd", "4i", 0.097, 0, 0.4615], ["Pd", "4i", 0.184, 0, 0.9137], ["Pd", "4i", 0.3573, 0, 0.8001], ["Pd", "4i", 0.4508, 0, 0.2745], ["Cu", "4i", 0.2719, 0, 0.3638], ["Ag", "2a", 0, 0, 0]], "relaxed_in": "r²SCAN", "starting_structure": "a calculated one from the Alexandria database"}, "ground_state": {"method": "r²SCAN", "program": "our DFT code", "energy_above_hull_meV_per_atom": 15, "magnetic_order": "ferromagnetic", "kind_of_order_is_decided_in_this_method": false}, "notes_on_the_results": {"notes": ["The remaining notes are on the crystal's structure and ground state.", "The magnetic order is undecided, since the lowest states are too close to rank with confidence. DFT often gives a metal weak moments that the real one lacks, so this one's may not be real."]}, "run_times": {"this_property": ["Our DFT code, r²SCAN single point with Bader charges (11 atoms, 600 k-points, spin-polarised): 87 s on 16 vCPUs (AMD EPYC)."]}}